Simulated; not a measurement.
{"formula": "Pt2CdZn", "space_group": "P4/mmm", "property": "shifts of the vibrations at Γ with pressure", "method": {"name": "harmonic modes at Γ, from force constants by perturbation theory in r²SCAN, in cells with 2% less and more volume, with the shape and atoms relaxed", "program": "The DFT code, with our own scripts for the modes and their slopes", "known_error": "In our only test on a metal, Sb, the slope was nearly twice the measured one, while in 14 insulators without moments, half of 62 measured slopes, all under 10 cm⁻¹ per GPa, were met within 0.4."}, "notes": ["A Grüneisen parameter is −d ln ν/d ln V, and a slope is that times the frequency over the bulk modulus, both at zero pressure and 0 K.", "In our tests, two codes' Grüneisen parameters differed by up to 0.15 for lines above 170 cm⁻¹, and mostly by up to 0.4 for those from 90 to 150, and none under 90 was compared. For a line near 90 cm⁻¹ that pressure softens fast, they were −5.9 and −4.4.", "In our tests on 20 non-magnetic metals in r²SCAN, 1.5 times the k-points along each axis changed the highest line's Grüneisen parameter by 3% or less in 18, and by 10 and 14% in the other two.", "The k-points can move a metal's low modes far: in our tests a denser mesh raised one by half in one metal, and made a large imaginary one real in another.", "The values leave out spin–orbit coupling."], "caution": "Some of these results are doubtful; see the notes after them.", "values": {"highest_mode_slope_cm-1_per_GPa": 2.5, "highest_mode_gruneisen_parameter": 2.06, "least_gruneisen_parameter_of_modes_from_50_cm-1": 2.06, "modes": [{"frequency_cm-1": 73, "symmetry": "Eg", "allowed_in": "Raman", "gruneisen_parameter": 3.0, "slope_cm-1_per_GPa": 1.2, "kinetic_energy_and_motion": "Pt 100%"}, {"frequency_cm-1": 99, "symmetry": "Eu", "allowed_in": "infrared", "gruneisen_parameter": 3.1, "slope_cm-1_per_GPa": 1.7, "kinetic_energy_and_motion": "Cd 80%, Pt 15%"}, {"frequency_cm-1": 116, "symmetry": "A1g", "allowed_in": "Raman", "gruneisen_parameter": 2.3, "slope_cm-1_per_GPa": 1.6, "kinetic_energy_and_motion": "Pt 100%"}, {"frequency_cm-1": 161, "symmetry": "A2u", "allowed_in": "infrared", "gruneisen_parameter": 2.9, "slope_cm-1_per_GPa": 2.6, "kinetic_energy_and_motion": "Cd 79%, Pt 21%"}, {"frequency_cm-1": 171, "symmetry": "Eu", "allowed_in": "infrared", "gruneisen_parameter": 2.21, "slope_cm-1_per_GPa": 2.2, "kinetic_energy_and_motion": "Zn 84%, Pt 16%"}, {"frequency_cm-1": 208, "symmetry": "A2u", "allowed_in": "infrared", "gruneisen_parameter": 2.06, "slope_cm-1_per_GPa": 2.5, "kinetic_energy_and_motion": "Zn 88%"}], "bulk_modulus_GPa": 175, "percent_change_of_axes_for_1_percent_of_volume": {"a": 0.33, "c": 0.33}}, "structure": {"cell": {"a": 2.924, "c": 7.272}, "sites": [["Pt", "2g", 0, 0, 0.2755], ["Cd", "1c", 0.5, 0.5, 0], ["Zn", "1d", 0.5, 0.5, 0.5]], "relaxed_in": "r²SCAN", "starting_structure": "a measured one from the Crystallography Open Database"}, "ground_state": {"method": "r²SCAN", "program": "dft", "energy_above_hull_meV_per_atom": 0, "magnetic_order": "none"}, "notes_on_the_results": {"notes": ["If it's really a metal, free electrons largely hide the infrared lines.", "A separate calculation of its harmonic spectrum, by frozen waves, found no imaginary mode at its own wavevectors."]}, "run_times": {"this_property": ["r²SCAN relaxation in a fixed cell, 5 runs (4 atoms, 3,380 k-points): from 5 s (2 steps) to 11 s (3 steps) on 16 vCPUs (Intel Xeon), summing to 38 s.", "r²SCAN DFPT Γ-point phonons with their ground state, 3 runs (4 atoms, 3,388 k-points): 2.5 to 4.2 min each on 16 vCPUs, summing to 10 min.", "Together these used 2.9 vCPU-hours."]}}